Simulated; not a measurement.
{"material": "amorphous Sc₀.₇Be₀.₃O₀.₈₂N₀.₃₅ on GaN", "family": "amorphous insulators on GaN and silicon carbide", "design": {"channel": "GaN", "host": "Sc", "guest": "Be", "share": 0.3, "nitrogen": 0.3}, "what": "one cell of amorphous Sc₀.₇Be₀.₃O₀.₈₂N₀.₃₅", "formula": "Be17Sc40N20O47", "method": "Quenched from the melt with the learned potential PET-MAD, which also gave the vibrations, and relaxed with its cell in r²SCAN (our DFT code). The gap with vibrations is from one snapshot, so its difference from the gap at rest is noisy. A gap is at Γ. It passes over one filled level for every 20 anions, and up to as many empty ones that are spread over fewer than ten atoms. The optical permittivity is from r²SCAN in VASP.", "check_against_measurements": {"summary": "Barriers for holes were compared with 18 photoemission values from three groups, mostly of simple oxides on GaN. A change of insulator within one group's values was 0.63 eV off, against 1.03 eV for predicting no change, but among the metal oxides alone it was hardly better than predicting no change. Barriers for electrons failed the same check (1.6 eV off, no better than no change), and oxynitrides, the interface's own dipole and the other properties are unchecked.", "properties": {"barrier for holes": {"bar": "missed, with an error in a change of 0.63 eV, where 0.5 was allowed and predicting no change gives 1.03", "least_change_taken_as_resolved": "0.65 eV"}}, "failed": {"barrier for electrons": "an error in a change of 1.63 eV, against a bar of 0.50 and 1.60 for predicting no change"}}, "known_limit": "Against 12 measured cases on GaN and SiC, ten of this method's conduction edges were within about 0.8 eV, as often high as low. MgO's was about 3 eV too low, and that of an oxide of Al and Ti 1.5 eV too high. So a change in the barrier for electrons between insulators was no better than predicting none.", "caveats": ["By our own rule, a cell is partly crystallised if its cations' strongest Bragg peak is over half a perfect crystal's. Glassy ones have 0.15 to 0.4 of it, and some lie between.", "The hybrid's gaps of these glasses can miss those of real films by about 2 eV either way. Silica's is 9.9 eV against a measured 8.9 (Afanas'ev and Stesmans, 2000), and MgO's barriers on GaN are 2.3 eV for holes and 0.1 for electrons, against a measured 1.2 and 2.8 (Supardan and colleagues, 2019)."], "quench_ps": 14.7, "partly_crystallised": false, "gap_ev": {"r2scan": 3.201, "hse06": 4.101, "dielectric_dependent_pbe0": 4.521, "dielectric_dependent_pbe0_with_vibrations": 4.284}, "cations": {"Be": {"anions_around": 3.471, "median_bond_angstrom": 1.631}, "Sc": {"anions_around": 5.7, "median_bond_angstrom": 2.145}}, "largest_force_left_ev_angstrom": 0.052, "structure_from_learned_potential": {"lattice_angstrom": [[11.251, 0.0, 0.0], [0.0, 11.251, 0.0], [0.0, 0.0, 11.251]], "sites_fractional": [["Sc", 0.571, 0.9713, 0.036], ["O", 0.0393, 0.6827, 0.3054], ["Sc", 0.0135, 0.8027, 0.1391], ["N", 0.9988, 0.2788, 0.9058], ["Sc", 0.7961, 0.5025, 0.1181], ["O", 0.145, 0.8095, 0.457], ["O", 0.0469, 0.0239, 0.5417], ["Be", 0.2405, 0.3309, 0.4361], ["Be", 0.4582, 0.7354, 0.3208], ["O", 0.0858, 0.0997, 0.3166], ["Sc", 0.1927, 0.9835, 0.4138], ["O", 0.8813, 0.2161, 0.4368], ["Sc", 0.757, 0.3493, 0.8183], ["Be", 0.8534, 0.0282, 0.1088], ["O", 0.3805, 0.057, 0.3438], ["Be", 0.0095, 0.7865, 0.403], ["O", 0.3625, 0.985, 0.0498], ["Sc", 0.3849, 0.5302, 0.4027], ["O", 0.2398, 0.4604, 0.5007], ["Be", 0.1467, 0.2145, 0.2703], ["N", 0.5255, 0.5878, 0.2912], ["O", 0.2914, 0.9459, 0.5668], ["O", 0.5721, 0.0806, 0.1843], ["Sc", 0.1764, 0.0034, 0.6973], ["O", 0.7545, 0.2282, 0.9536], ["O", 0.9906, 0.9889, 0.0993], ["Be", 0.6839, 0.5877, 0.9282], ["Sc", 0.1852, 0.549, 0.6549], ["N", 0.229, 0.2073, 0.1514], ["N", 0.1115, 0.3328, 0.3417], ["O", 0.5273, 0.7926, 0.0065], ["Be", 0.8899, 0.2606, 0.9972], ["Sc", 0.2312, 0.7324, 0.3077], ["O", 0.178, 0.8917, 0.2468], ["O", 0.7529, 0.9826, 0.4467], ["O", 0.5554, 0.0577, 0.8787], ["Be", 0.9263, 0.6132, 0.2528], ["Sc", 0.6967, 0.2238, 0.136], ["O", 0.6889, 0.3859, 0.2457], ["N", 0.3689, 0.7217, 0.4429], ["Sc", 0.1661, 0.0279, 0.1376], ["O", 0.9317, 0.8101, 0.9725], ["Sc", 0.5204, 0.7914, 0.5239], ["Sc", 0.0584, 0.2073, 0.5081], ["N", 0.7443, 0.2114, 0.6896], ["Sc", 0.6002, 0.7046, 0.1701], ["Sc", 0.6811, 0.7543, 0.7412], ["O", 0.922, 0.8703, 0.3002], ["Sc", 0.767, 0.8011, 0.3822], ["O", 0.579, 0.3652, 0.8027], ["Sc", 0.8652, 0.6004, 0.5625], ["O", 0.9439, 0.6147, 0.1096], ["Sc", 0.2526, 0.4052, 0.1835], ["Sc", 0.6713, 0.5303, 0.3879], ["O", 0.0851, 0.5878, 0.8403], ["O", 0.1643, 0.0535, 0.9579], ["N", 0.2484, 0.2144, 0.5235], ["N", 0.8972, 0.3528, 0.1064], ["N", 0.5842, 0.8286, 0.3201], ["Sc", 0.1748, 0.2387, 0.9603], ["Sc", 0.4764, 0.9728, 0.7278], ["O", 0.3825, 0.7508, 0.2042], ["N", 0.4954, 0.7826, 0.7109], ["O", 0.5793, 0.6022, 0.8304], ["O", 0.3779, 0.487, 0.0783], ["Sc", 0.1669, 0.7498, 0.8503], ["Sc", 0.917, 0.3157, 0.2808], ["O", 0.1624, 0.8041, 0.0257], ["N", 0.7343, 0.9242, 0.6967], ["N", 0.3327, 0.4633, 0.731], ["Sc", 0.5061, 0.4872, 0.698], ["Sc", 0.4121, 0.1153, 0.5161], ["O", 0.9841, 0.2635, 0.6561], ["Be", 0.4925, 0.7046, 0.8865], ["Sc", 0.5215, 0.4417, 0.1648], ["Sc", 0.9264, 0.91, 0.6483], ["N", 0.928, 0.0725, 0.7761], ["O", 0.522, 0.2733, 0.0722], ["O", 0.0317, 0.5458, 0.5604], ["O", 0.5154, 0.4433, 0.504], ["Sc", 0.0006, 0.4462, 0.9767], ["O", 0.7602, 0.4498, 0.532], ["O", 0.769, 0.6546, 0.2627], ["Be", 0.6818, 0.9764, 0.5716], ["Sc", 0.4078, 0.1768, 0.2074], ["O", 0.9134, 0.4926, 0.326], ["Be", 0.8809, 0.1764, 0.6863], ["Sc", 0.0878, 0.5094, 0.3927], ["O", 0.3136, 0.9458, 0.8135], ["N", 0.3447, 0.6859, 0.8871], ["O", 0.3341, 0.2895, 0.8943], ["Sc", 0.7277, 0.2729, 0.5246], ["O", 0.2346, 0.5529, 0.2866], ["N", 0.063, 0.8727, 0.7637], ["N", 0.816, 0.5031, 0.9142], ["O", 0.5636, 0.2152, 0.4461], ["N", 0.8295, 0.1293, 0.2097], ["O", 0.1706, 0.4207, 0.0196], ["O", 0.4273, 0.1575, 0.6984], ["N", 0.5392, 0.977, 0.5441], ["Be", 0.0277, 0.2063, 0.7816], ["Be", 0.2634, 0.7945, 0.5407], ["Be", 0.7965, 0.8413, 0.9737], ["O", 0.6811, 0.6851, 0.5116], ["Sc", 0.2954, 0.2749, 0.7], ["N", 0.7574, 0.9729, 0.0086], ["Sc", 0.4997, 0.2349, 0.8919], ["O", 0.8438, 0.6805, 0.7126], ["O", 0.2512, 0.7182, 0.6661], ["N", 0.398, 0.3472, 0.3062], ["O", 0.166, 0.1755, 0.7685], ["O", 0.9101, 0.7702, 0.5017], ["Be", 0.3667, 0.7302, 0.7457], ["Be", 0.29, 0.0029, 0.933], ["O", 0.7354, 0.7319, 0.9173], ["Sc", 0.5795, 0.0062, 0.3541], ["Be", 0.4951, 0.3302, 0.4158], ["Sc", 0.0022, 0.9725, 0.9103], ["Sc", 0.9056, 0.6579, 0.8731], ["Sc", 0.8999, 0.0478, 0.3486], ["Sc", 0.3448, 0.7993, 0.0459], ["Sc", 0.3061, 0.4958, 0.9185], ["Sc", 0.7463, 0.0644, 0.8249], ["O", 0.6321, 0.5582, 0.0614]]}, "structure_after_r2scan": {"lattice_angstrom": [[11.395, -0.257, 0.262], [-0.257, 11.236, -0.222], [0.262, -0.222, 11.03]], "sites_fractional": [["Sc", 0.5765, 0.9761, 0.0252], ["O", 0.0489, 0.6769, 0.3108], ["Sc", 0.0106, 0.7892, 0.1434], ["N", 0.0014, 0.2856, 0.913], ["Sc", 0.7912, 0.5053, 0.1205], ["O", 0.1479, 0.8134, 0.4624], ["O", 0.0571, 0.028, 0.5469], ["Be", 0.265, 0.3289, 0.4274], ["Be", 0.4591, 0.7371, 0.3214], ["O", 0.0886, 0.0985, 0.3178], ["Sc", 0.1985, 0.9887, 0.4135], ["O", 0.8921, 0.2146, 0.434], ["Sc", 0.7556, 0.3509, 0.8144], ["Be", 0.836, 0.0238, 0.1124], ["O", 0.361, 0.0586, 0.34], ["Be", 0.015, 0.7822, 0.4081], ["O", 0.3506, 0.9981, 0.0478], ["Sc", 0.3844, 0.5366, 0.4082], ["O", 0.2421, 0.4581, 0.5057], ["Be", 0.1501, 0.2129, 0.2683], ["N", 0.5222, 0.5948, 0.2929], ["O", 0.2963, 0.9516, 0.5703], ["O", 0.5621, 0.077, 0.1779], ["Sc", 0.1717, 0.006, 0.7032], ["O", 0.7535, 0.2297, 0.949], ["O", 0.974, 0.9963, 0.1147], ["Be", 0.6786, 0.5931, 0.926], ["Sc", 0.1856, 0.5455, 0.6667], ["N", 0.227, 0.2057, 0.1441], ["N", 0.1178, 0.3331, 0.3384], ["O", 0.5209, 0.803, 0.9962], ["Be", 0.883, 0.2692, 0.9935], ["Sc", 0.2352, 0.7355, 0.3092], ["O", 0.1833, 0.8903, 0.2442], ["O", 0.7698, 0.9784, 0.4511], ["O", 0.5566, 0.0597, 0.8711], ["Be", 0.9351, 0.5989, 0.2689], ["Sc", 0.6961, 0.2319, 0.1407], ["O", 0.6723, 0.394, 0.2504], ["N", 0.3681, 0.732, 0.4429], ["Sc", 0.1545, 0.024, 0.137], ["O", 0.9238, 0.7999, 0.9852], ["Sc", 0.5221, 0.7997, 0.5216], ["Sc", 0.0711, 0.2105, 0.5066], ["N", 0.7517, 0.2055, 0.6831], ["Sc", 0.5748, 0.7129, 0.1532], ["Sc", 0.6801, 0.7458, 0.7226], ["O", 0.9331, 0.8605, 0.3065], ["Sc", 0.7726, 0.7922, 0.3868], ["O", 0.5821, 0.364, 0.7969], ["Sc", 0.8757, 0.5828, 0.5451], ["O", 0.9539, 0.598, 0.1214], ["Sc", 0.255, 0.4022, 0.1842], ["Sc", 0.6585, 0.5312, 0.3935], ["O", 0.0783, 0.5901, 0.8427], ["O", 0.1511, 0.0517, 0.9535], ["N", 0.2564, 0.2149, 0.5198], ["N", 0.8764, 0.3452, 0.1196], ["N", 0.5995, 0.8307, 0.3113], ["Sc", 0.1713, 0.2419, 0.9608], ["Sc", 0.4679, 0.9767, 0.7266], ["O", 0.3919, 0.7539, 0.1991], ["N", 0.4936, 0.7839, 0.7146], ["O", 0.5717, 0.6033, 0.8305], ["O", 0.3851, 0.4864, 0.079], ["Sc", 0.1624, 0.7591, 0.8485], ["Sc", 0.9327, 0.3209, 0.2896], ["O", 0.1569, 0.8142, 0.0272], ["N", 0.7417, 0.9168, 0.6916], ["N", 0.3379, 0.4658, 0.7304], ["Sc", 0.5123, 0.4851, 0.6951], ["Sc", 0.4179, 0.1084, 0.5093], ["O", 0.9917, 0.2695, 0.6589], ["Be", 0.4876, 0.7155, 0.8717], ["Sc", 0.519, 0.4411, 0.1667], ["Sc", 0.9288, 0.9149, 0.6413], ["N", 0.9303, 0.0778, 0.7744], ["O", 0.5253, 0.2709, 0.0722], ["O", 0.039, 0.5491, 0.5726], ["O", 0.5114, 0.4473, 0.5008], ["Sc", 0.0071, 0.4589, 0.98], ["O", 0.7492, 0.4414, 0.5283], ["O", 0.7905, 0.6337, 0.2885], ["Be", 0.69, 0.9773, 0.5743], ["Sc", 0.4013, 0.164, 0.1986], ["O", 0.9305, 0.4863, 0.3534], ["Be", 0.8877, 0.1792, 0.6816], ["Sc", 0.1034, 0.5083, 0.4027], ["O", 0.3016, 0.9395, 0.8141], ["N", 0.3374, 0.6914, 0.8888], ["O", 0.3353, 0.2943, 0.8958], ["Sc", 0.7307, 0.264, 0.5169], ["O", 0.2443, 0.5556, 0.2904], ["N", 0.0492, 0.869, 0.7665], ["N", 0.8167, 0.5028, 0.9194], ["O", 0.563, 0.2171, 0.4366], ["N", 0.7867, 0.104, 0.2287], ["O", 0.1715, 0.4291, 0.0243], ["O", 0.4242, 0.1564, 0.7001], ["N", 0.5504, 0.9839, 0.5424], ["Be", 0.0277, 0.2106, 0.7836], ["Be", 0.264, 0.8006, 0.5427], ["Be", 0.7948, 0.8354, 0.9706], ["O", 0.6683, 0.6899, 0.5184], ["Sc", 0.3, 0.2769, 0.6977], ["N", 0.763, 0.9717, 0.9944], ["Sc", 0.495, 0.2354, 0.8871], ["O", 0.8223, 0.642, 0.7032], ["O", 0.2493, 0.7197, 0.6667], ["N", 0.39, 0.3462, 0.3115], ["O", 0.1645, 0.1811, 0.7692], ["O", 0.9112, 0.7631, 0.5069], ["Be", 0.3618, 0.73, 0.7443], ["Be", 0.2769, 0.0048, 0.9338], ["O", 0.7334, 0.7298, 0.9072], ["Sc", 0.6213, 0.0144, 0.3389], ["Be", 0.4936, 0.3304, 0.4118], ["Sc", 0.9835, 0.9748, 0.916], ["Sc", 0.9001, 0.6544, 0.856], ["Sc", 0.9056, 0.0426, 0.3371], ["Sc", 0.3385, 0.8109, 0.0457], ["Sc", 0.3145, 0.501, 0.9227], ["Sc", 0.7488, 0.0648, 0.8171], ["O", 0.6337, 0.5646, 0.0634]]}, "run_times": ["r²SCAN and HSE06 on the channel's crystal in our DFT code (4 atoms): 11 s on 16 vCPUs (Intel Xeon).", "melt, quench and vibrations of the glass with PET-MAD, 6 runs (124 atoms): 1,016 to 3,190 s each on 4 vCPUs (AMD EPYC, Intel Xeon).", "r²SCAN relaxation of the glass in our DFT code, 6 runs (124 atoms): 239 to 608 s each on 16 vCPUs (Intel Xeon).", "levels of the glass in our DFT code, once with HSE06 and twice with dielectric-dependent PBE0, 6 runs (124 atoms): 340 to 691 s each on 16 vCPUs (Intel Xeon).", "melt and quench of the insulator on the channel with PET-MAD, 10 runs (304 atoms): 1,452 to 1,900 s each on 16 vCPUs (AMD EPYC).", "r²SCAN relaxation of the stack in our DFT code, 10 runs (394 atoms): 352 to 1,134 s each on 16 vCPUs (Intel Xeon)."]}